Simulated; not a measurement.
{"formula": "RbTbCdTe3", "space_group": "Cmcm", "property": "refractive index and optical absorption", "method": {"name": "r²SCAN+rVV10 by independent particles, moved to HSE06's gap, without excitons, local fields, phonons or spin–orbit coupling", "program": "our DFT code"}, "notes": ["If p, d or f levels of Te form a band edge, spin–orbit coupling mixes them, which can brighten a weak or forbidden transition, though not one that parity forbids, and can shrink the spread between polarisations. The 4f electrons of Tb are held in the core, so every transition from or to them is missing, and the real crystal can absorb light below these onsets.", "The onsets share the error of HSE06's gap. In our tests on six semiconductors with 4f electrons in the core, HSE06's gap was narrower than the measured one, mostly an edge of absorption, by 0.35 eV on average and by up to 0.6.", "The remaining notes are on the crystal's structure and ground state.", "Tb is calculated as trivalent, with its 4f electrons held in the core, so their moment and levels are left out. Its PAW file is pslibrary's, regenerated with an added f projector that was set by agreement with VASP.", "The gap in r²SCAN+rVV10 is typically 20 to 30% too narrow, by our tests.", "With spin–orbit coupling a gap in r²SCAN+rVV10 is usually too narrow, so it needn't be nearer the real one than the gap without.", "The ground state's values with spin–orbit coupling are our DFT code's without it, plus the changes that VASP finds in r²SCAN, since our DFT code can't add it with our PAW files that hold 4f electrons in the core."], "caution": "Some of these results are doubtful; see the notes after them.", "structure": {"cell": {"a": 4.488, "b": 15.999, "c": 11.753}, "sites": [["Rb", "4c", 0, 0.2484, 0.25], ["Tb", "4a", 0, 0, 0], ["Cd", "4c", 0, 0.5389, 0.25], ["Te", "4c", 0, 0.9289, 0.25], ["Te", "8f", 0, 0.3695, 0.5484]], "relaxed_in": "r²SCAN+rVV10", "starting_structure": "a calculated one from the Open Quantum Materials Database"}, "values": {"refractive_index_at_long_wavelengths": 2.57, "electronic_permittivity": 6.58, "refractive_index_at_589_nm": 2.86, "refractive_index_at_589_nm_by_polarisation": {"along a": 2.97, "along b": 2.7, "along c": 2.91}, "birefringence_at_long_wavelengths": 0.15, "birefringence_at_589_nm": 0.264, "abbe_number": null, "onset_of_direct_absorption_at_1_per_μm_eV": 2.35, "onset_above_band_gap_eV": 0.19, "onset_of_direct_absorption_at_10_per_μm_eV": 2.87, "direct_absorption_at_589_nm_per_μm": 0, "efficiency_of_an_ideal_solar_cell_0.5_μm_thick_by_direct_absorption_percent": 14.0}, "ground_state": {"method": "r²SCAN+rVV10", "program": "our DFT code", "energy_above_hull_meV_per_atom": 0, "magnetic_order_without_4f_moments": "none"}, "notes_on_the_results": {"notes": ["Every transition is moved up by 0.38 eV, which makes the least direct gap 2.22 eV, as in HSE06. The band gap in HSE06 is 2.16 eV, and without phonons nothing is absorbed between the two.", "The transition across r²SCAN+rVV10's least direct gap, at Γ, is forbidden or nearly so: its Kane energy 2|p|²/m is under 0.01 eV. The first transition at that point whose mean Kane energy is 1 eV or more lies 0.23 eV higher.", "Some polarisation reaches 1 per μm at 2.32 eV, and at 2.88 eV all of them do, a spread of 0.56 eV. By axis, it is first reached at 2.32 eV along a, 2.46 eV along b and 2.88 eV along c.", "Up to 9 eV, the mean ε₂, smoothed, has peaks of 10 at 3.8 eV, 9.2 at 4.4 eV and 8.9 at 6.4 eV.", "The mean index rises by 0.3162 from 656 to 486 nm, for an Abbe number of 5.9, which doesn't count, since the crystal absorbs at or near those wavelengths.", "Sunlight (AM1.5G) offers 11.3 mA/cm² above the band gap of 2.16 eV, of which a film 500 nm thick on a mirror, with no reflection at its front, absorbs 8.2 by direct transitions. With only the radiative loss of a perfect absorber with that gap, a film's efficiency would be 14.0%.", "Spin–orbit coupling, which is left out, narrows the least direct gap by an estimated 0.24 eV, and may move the onsets by as much. The absorption at 589 nm could then be much stronger.", "The remaining notes are on the crystal's structure and ground state.", "The ground state's band edges weren't searched for again with spin–orbit coupling, so its gap with that may be too wide."], "on_the_method": {"known_error": "We have no test with 4f electrons held in the core, and in our tests on 54 other crystals with direct gaps over 1.2 eV, it missed the refractive index measured below the gap by 3% on average."}}, "run_times": {"this_property": ["Our DFT code, HSE06 single point with band energies (12 atoms, 24 k-points, bands at 3 k-points): 2.4 min on 16 vCPUs (AMD EPYC).", "Our DFT code, r²SCAN+rVV10 single point with independent-particle optics, 2 runs (12 atoms, 40 k-points): 43 s (1 k-point for the optics, 35 empty bands) and 8.4 min (82 empty bands) on 4 vCPUs (AMD EPYC).", "Together these used 74 vCPU-minutes."]}}